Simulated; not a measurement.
{"series": "the step H in the O vacancy + H on a nearby anion → the vacancy + H₂, in a cell of charge +2, at the O vacancy of amorphous Al₂O₃ in a stack of Al₂O₃ on Al₀.₂₅Ga₀.₇₅N(0001), by its depth at interface 1, the Ga face, (0001), of Al₀.₂₅Ga₀.₇₅N under Al₂O₃", "what_changes": "its depth, and with it the local bonds and strain, which differ from site to site", "about": "These values are gathered from the members' own records, and the series may have further members that aren't given here. A pair of members is compared in the methods that have both. The methods disagree on it if two put it in opposite orders, each by more than any stated margin, and it's otherwise too close to tell if one is within that margin. Signs are counted likewise. A percentage is null where the mean size is within the margin. Agreement between methods doesn't show that they're right.", "quantities": [{"quantity": "the barrier from the start, in eV", "methods_and_checks": ["Plane-wave PAW DFT, with waves that fade out about a cutoff of 510 eV and end at 561, the one k-point (¼, ¼, ¼) and 0.01 eV of Gaussian smearing. A learned potential proposed each route, and r²SCAN and HSE06 each relaxed its ends and its elastic band, unless a member's note says otherwise. The other hybrids are single points on HSE06's path, and the other functionals on r²SCAN's. Each member has its own lowest route, so the partner atoms can differ, as well as what the series changes. A route has a start and an end. Each is this route's own local minimum, with the reactants or the products side by side, and their lowest form can lie well under it. Against 10 measured activation energies of H₂'s reaction with dangling bonds and of the H's loss, with zero-point terms, HSE06 was 0.35 eV off on average (16% of their size). That missed our marks, but beat predicting no change between like cases. The others' mean misses were: HISS 0.36 eV (17%), r²SCAN 0.39 eV (18%). At the Si and Ge of a channel, its barriers counted from H₂ in the gas were on average 0.33 eV too low (21%), and its energies to free an H atom 0.48 eV too high (18%). Some of the measured barriers count from H₂ dissolved in the oxide, which could move that first error by 0.1 eV (6%) either way. Those are all in Si, SiGe, SiC or SiO₂, and no other material's, passivant's or step's energy was checked. On Al₂O₃ on Al₀.₂₅Ga₀.₇₅N(0001): The disorder of so small a cell leaves a built-in field of about 0.6 V/nm in the film, in HSE06, which shifts its levels with depth. The Al₂O₃ has partly ordered, following the crystal, with its O in five planes, so it is no true glass, though its band edges are taken as the glass's."], "members": [{"member": "at a depth of 0.8 Å (O161, which was bonded to two Al and one Ga)", "note": "The two paths differ in whether Al211–H286 changes, so some of the functionals' spread may come from that.", "HSE06": 1.19, "HISS": 1.27, "r²SCAN": 1.1}, {"member": "at a depth of 1.1 Å (O164, which was bonded to two Al and one Ga)", "note": "In r²SCAN another route's start, with the reactants placed otherwise, lies 0.25 eV under this one's, so the barrier from there is that much higher.", "HSE06": 0.53, "HISS": 0.59, "r²SCAN": 0.45}, {"member": "at a depth of 2.7 Å (O234, which was bonded to four Al)", "note": "In r²SCAN another route's end, with the products placed otherwise, lies 0.82 eV under this one's, so the barrier from there is that much higher.", "HSE06": 1.17, "HISS": 1.19, "r²SCAN": 1.09}, {"member": "at a depth of 4.8 Å (O207, which was bonded to three Al)", "note": "The two paths differ in whether Al231–O284 and Al283–O284 change, so some of the functionals' spread may come from that.", "HSE06": 1.22, "HISS": 1.35, "r²SCAN": 1.04}], "agreement": {"margin": 0.05, "all methods": {"on_each_member's_sign": {"agree": 4, "disagree": 0}, "on_each_pair's_order": {"agree": 3, "disagree": 1, "too_close_to_tell": 2}}, "HISS against HSE06": {"on_each_member's_sign": {"agree": 4, "disagree": 0}, "on_each_pair's_order": {"agree": 3, "disagree": 0, "too_close_to_tell": 3}, "mean_difference": 0.0725, "mean_absolute_difference_as_percent_of_the_mean_size": 7.1, "mean_absolute_difference_in_changes_between_members_as_percent_of_their_mean_size": 16.7}, "r²SCAN against HSE06": {"on_each_member's_sign": {"agree": 4, "disagree": 0}, "on_each_pair's_order": {"agree": 3, "disagree": 0, "too_close_to_tell": 3}, "mean_difference": -0.107, "mean_absolute_difference_as_percent_of_the_mean_size": 10.5, "mean_absolute_difference_in_changes_between_members_as_percent_of_their_mean_size": 14.8}}}, {"quantity": "the reverse barrier, in eV", "methods_and_checks": ["Plane-wave PAW DFT, with waves that fade out about a cutoff of 510 eV and end at 561, the one k-point (¼, ¼, ¼) and 0.01 eV of Gaussian smearing. A learned potential proposed each route, and r²SCAN and HSE06 each relaxed its ends and its elastic band, unless a member's note says otherwise. The other hybrids are single points on HSE06's path, and the other functionals on r²SCAN's. Each member has its own lowest route, so the partner atoms can differ, as well as what the series changes. A route has a start and an end. Each is this route's own local minimum, with the reactants or the products side by side, and their lowest form can lie well under it. Against 10 measured activation energies of H₂'s reaction with dangling bonds and of the H's loss, with zero-point terms, HSE06 was 0.35 eV off on average (16% of their size). That missed our marks, but beat predicting no change between like cases. The others' mean misses were: HISS 0.36 eV (17%), r²SCAN 0.39 eV (18%). At the Si and Ge of a channel, its barriers counted from H₂ in the gas were on average 0.33 eV too low (21%), and its energies to free an H atom 0.48 eV too high (18%). Some of the measured barriers count from H₂ dissolved in the oxide, which could move that first error by 0.1 eV (6%) either way. Those are all in Si, SiGe, SiC or SiO₂, and no other material's, passivant's or step's energy was checked. On Al₂O₃ on Al₀.₂₅Ga₀.₇₅N(0001): The disorder of so small a cell leaves a built-in field of about 0.6 V/nm in the film, in HSE06, which shifts its levels with depth. The Al₂O₃ has partly ordered, following the crystal, with its O in five planes, so it is no true glass, though its band edges are taken as the glass's."], "members": [{"member": "at a depth of 0.8 Å (O161, which was bonded to two Al and one Ga)", "note": "The two paths differ in whether Al211–H286 changes, so some of the functionals' spread may come from that.", "HSE06": 0.12, "HISS": 0.17, "r²SCAN": 0.11}, {"member": "at a depth of 1.1 Å (O164, which was bonded to two Al and one Ga)", "note": "In r²SCAN another route's start, with the reactants placed otherwise, lies 0.25 eV under this one's, so the barrier from there is that much higher.", "HSE06": 0.23, "HISS": 0.22, "r²SCAN": 0.22}, {"member": "at a depth of 2.7 Å (O234, which was bonded to four Al)", "note": "In r²SCAN another route's end, with the products placed otherwise, lies 0.82 eV under this one's, so the barrier from there is that much higher.", "HSE06": 0.6, "HISS": 0.59, "r²SCAN": 0.57}, {"member": "at a depth of 4.8 Å (O207, which was bonded to three Al)", "note": "The two paths differ in whether Al231–O284 and Al283–O284 change, so some of the functionals' spread may come from that.", "HSE06": 0.32, "HISS": 0.43, "r²SCAN": 0.25}], "agreement": {"margin": 0.05, "all methods": {"on_each_member's_sign": {"agree": 4, "disagree": 0}, "on_each_pair's_order": {"agree": 4, "disagree": 0, "too_close_to_tell": 2}}, "HISS against HSE06": {"on_each_member's_sign": {"agree": 4, "disagree": 0}, "on_each_pair's_order": {"agree": 5, "disagree": 0, "too_close_to_tell": 1}, "mean_difference": 0.035, "mean_absolute_difference_as_percent_of_the_mean_size": 14.2, "mean_absolute_difference_in_changes_between_members_as_percent_of_their_mean_size": 27.5}, "r²SCAN against HSE06": {"on_each_member's_sign": {"agree": 4, "disagree": 0}, "on_each_pair's_order": {"agree": 5, "disagree": 0, "too_close_to_tell": 1}, "mean_difference": -0.03, "mean_absolute_difference_as_percent_of_the_mean_size": 9.4, "mean_absolute_difference_in_changes_between_members_as_percent_of_their_mean_size": 13.1}}}, {"quantity": "the reaction energy, in eV", "methods_and_checks": ["Plane-wave PAW DFT, with waves that fade out about a cutoff of 510 eV and end at 561, the one k-point (¼, ¼, ¼) and 0.01 eV of Gaussian smearing. A learned potential proposed each route, and r²SCAN and HSE06 each relaxed its ends and its elastic band, unless a member's note says otherwise. The other hybrids are single points on HSE06's path, and the other functionals on r²SCAN's. Each member has its own lowest route, so the partner atoms can differ, as well as what the series changes. A route has a start and an end. Each is this route's own local minimum, with the reactants or the products side by side, and their lowest form can lie well under it. Against 10 measured activation energies of H₂'s reaction with dangling bonds and of the H's loss, with zero-point terms, HSE06 was 0.35 eV off on average (16% of their size). That missed our marks, but beat predicting no change between like cases. The others' mean misses were: HISS 0.36 eV (17%), r²SCAN 0.39 eV (18%). At the Si and Ge of a channel, its barriers counted from H₂ in the gas were on average 0.33 eV too low (21%), and its energies to free an H atom 0.48 eV too high (18%). Some of the measured barriers count from H₂ dissolved in the oxide, which could move that first error by 0.1 eV (6%) either way. Those are all in Si, SiGe, SiC or SiO₂, and no other material's, passivant's or step's energy was checked. On Al₂O₃ on Al₀.₂₅Ga₀.₇₅N(0001): The disorder of so small a cell leaves a built-in field of about 0.6 V/nm in the film, in HSE06, which shifts its levels with depth. The Al₂O₃ has partly ordered, following the crystal, with its O in five planes, so it is no true glass, though its band edges are taken as the glass's."], "members": [{"member": "at a depth of 0.8 Å (O161, which was bonded to two Al and one Ga)", "note": "The two paths differ in whether Al211–H286 changes, so some of the functionals' spread may come from that.", "HSE06": 1.07, "HISS": 1.1, "r²SCAN": 0.99}, {"member": "at a depth of 1.1 Å (O164, which was bonded to two Al and one Ga)", "note": "In r²SCAN another route's start, with the reactants placed otherwise, lies 0.25 eV under this one's, so the barrier from there is that much higher.", "HSE06": 0.3, "HISS": 0.37, "r²SCAN": 0.23}, {"member": "at a depth of 2.7 Å (O234, which was bonded to four Al)", "note": "In r²SCAN another route's end, with the products placed otherwise, lies 0.82 eV under this one's, so the barrier from there is that much higher.", "HSE06": 0.57, "HISS": 0.6, "r²SCAN": 0.52}, {"member": "at a depth of 4.8 Å (O207, which was bonded to three Al)", "note": "The two paths differ in whether Al231–O284 and Al283–O284 change, so some of the functionals' spread may come from that.", "HSE06": 0.9, "HISS": 0.92, "r²SCAN": 0.79}], "agreement": {"margin": 0.05, "all methods": {"on_each_member's_sign": {"agree": 4, "disagree": 0}, "on_each_pair's_order": {"agree": 6, "disagree": 0}}, "HISS against HSE06": {"on_each_member's_sign": {"agree": 4, "disagree": 0}, "on_each_pair's_order": {"agree": 6, "disagree": 0}, "mean_difference": 0.0375, "mean_absolute_difference_as_percent_of_the_mean_size": 5.3, "mean_absolute_difference_in_changes_between_members_as_percent_of_their_mean_size": 5.7}, "r²SCAN against HSE06": {"on_each_member's_sign": {"agree": 4, "disagree": 0}, "on_each_pair's_order": {"agree": 6, "disagree": 0}, "mean_difference": -0.0775, "mean_absolute_difference_as_percent_of_the_mean_size": 10.9, "mean_absolute_difference_in_changes_between_members_as_percent_of_their_mean_size": 7.2}}}]}